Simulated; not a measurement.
{"formula": "PbMgF4", "space_group": "Cmc2_1", "property": "band gap", "method": {"name": "HSE06, without phonons or spin–orbit coupling, but for the values that name the coupling", "program": "dft", "known_error": "In our tests on ten halides of Tl or Pb, HSE06 without spin–orbit coupling missed the measured gap by 0.3 eV on average, either way."}, "notes": ["HSE06's band edges were sought on its k-mesh, at points where the ground state's bands lie at or near their edges, and where its own levels pointed to a narrower gap. So a place that symmetry doesn't fix is usually taken from those bands, and is only rough.", "The change that spin–orbit coupling makes to the gap is from HSE06 made self-consistent with it.", "In our tests on five halides of Tl or Pb, HSE06's gap with the coupling was 0.4 to 1.0 eV narrower than the measured one.", "Coordinates of k are in the reciprocal axes of the conventional cell."], "structure": {"cell": {"a": 4.011, "b": 14.451, "c": 5.6}, "sites": [["Pb", "4a", 0, 0.1583, 0], ["Mg", "4a", 0, 0.4146, 0.0378], ["F", "4a", 0, 0.0907, 0.5432], ["F", "4a", 0, 0.2981, 0.2381], ["F", "4a", 0, 0.3296, 0.7625], ["F", "4a", 0, 0.4711, 0.3589]], "relaxed_in": "r²SCAN", "starting_structure": "a calculated one, made by putting other elements into a structure from the Materials Project or the Crystallography Open Database and relaxing it with the learned potential PET-OMat"}, "values": {"band_gap_eV": 6.36, "gap_type": "indirect", "valence_top_at": "near k = (0.5, 0.5, 0.44)", "conduction_bottom_at": "near k = (0, 0.99, 0.38)", "least_direct_gap_eV": 6.47, "least_direct_gap_at": "near k = (0, 0.99, 0.38)", "band_gap_with_spin_orbit_eV": 5.91, "least_direct_gap_with_spin_orbit_eV": 6.02}, "ground_state": {"method": "r²SCAN", "program": "dft", "energy_above_hull_meV_per_atom": 11, "band_gap_eV": 5.45, "band_gap_with_spin_orbit_eV": 4.99, "magnetic_order": "none"}, "run_times": {"this_property": ["HSE06 single point with band energies, 2 runs (12 atoms, 36 k-points): 8 s (bands at 2 k-points) and 26 s (bands at 6 k-points) on 16 vCPUs.", "HSE06+SOC single point with band energies (12 atoms, 36 k-points, bands at 2 k-points): 58 s on 16 vCPUs (AMD EPYC).", "Together these used 25 vCPU-minutes."]}}